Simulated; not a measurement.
{"formula": "Mn3SnC", "space_group": "Pm-3m", "property": "plasma frequency and Fermi velocity", "method": {"name": "r²SCAN", "program": "The DFT code and BoltzTraP2 26.3.1", "known_error": "In our tests on 28 metals, its plasma frequencies missed the measured ones by 13% in the median and were mostly too high, most of all in the magnets Fe and FeSn, at 1.7 and 2.6 times the measured."}, "notes": ["BoltzTraP2 interpolated the bands from 417 irreducible k-points. The sums over the Fermi surface are at 300 K, without spin–orbit coupling, averaged over magnetic domains. The plasma frequency is Drude's, unscreened. All electrons are taken to have one mean free path λ, which isn't calculated. Correlations that make electrons heavier are left out.", "These are the figures of the magnetic order that is given, and can change much with that order.", "The remaining notes are on the crystal's structure and ground state.", "r²SCAN can give a metal moments that are too large, or that the real one lacks, and can choose the wrong order.", "r²SCAN's large moments on Mn made several metals' volumes over 5% too large in our tests."], "caution": "The crystal's structure or ground state is in some doubt; see the notes after the results.", "structure": {"cell": {"a": 4.091}, "sites": [["Mn", "3c", 0, 0.5, 0.5], ["Sn", "1a", 0, 0, 0], ["C", "1b", 0.5, 0.5, 0.5]], "relaxed_in": "r²SCAN", "starting_structure": "a calculated one from the Materials Project"}, "values": {"plasma_frequency_eV": 2.51, "rms_fermi_velocity_1e5_m_per_s": 2.05, "resistivity_times_mean_free_path_1e-16_ohm_m2": 17.8}, "ground_state": {"method": "r²SCAN", "program": "dft", "energy_above_hull_meV_per_atom": 0, "magnetic_order": "antiferromagnetic"}, "notes_on_the_results": {"notes": ["The remaining notes are on the crystal's structure and ground state.", "In its magnetic order, a distortion strains the crystal by up to 2.9%, which is averaged out in the structure that is given."]}, "run_times": {"this_property": ["r²SCAN single point with band energies, 5 runs (10 atoms, 9×9×9 k-mesh, spin-polarised): from 8 s (bands at 65 k-points) to 25 s (bands at 417 k-points) on 16 vCPUs (AMD EPYC), summing to 87 s.", "BoltzTraP2, band interpolation and Boltzmann transport, 3 runs (10 atoms, 8 bands): from 5 s (65 irreducible k-points) to 7 s (417 irreducible k-points) on 4 vCPUs (AMD EPYC), summing to 18 s.", "Together these used 24 vCPU-minutes."]}}